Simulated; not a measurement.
{"formula": "CaB6", "space_group": "Pm-3m", "property": "phonon-limited electrical resistivity", "method": {"name": "An attempt at harmonic phonons and their coupling to the electrons by linear response in r²SCAN, without spin–orbit coupling, and then at the Boltzmann equation, whose result our own script scales to the converged plasma energy", "program": "dft"}, "notes": ["The DFT code relaxed the crystal again in r²SCAN, where its volume is the same. Linear response gave its harmonic phonons and their coupling to the electrons, on a mesh that stands for a supercell 14 Å wide. The electrons' smearing of 0.4 eV, with which the phonons were calculated, can hide a weak charge-density wave. For the sums over the Fermi surface, the phonons and their coupling were interpolated onto a much denser mesh."], "caution": "Some of these results are doubtful; see the notes after them.", "values": {"resistivity_300K_microohm_cm": null}, "structure": {"cell": {"a": 4.137}, "sites": [["Ca", "1a", 0, 0, 0], ["B", "6f", 0.2019, 0.5, 0.5]], "relaxed_in": "r²SCAN", "starting_structure": "a measured one from the Crystallography Open Database"}, "ground_state": {"method": "r²SCAN", "program": "dft", "energy_above_hull_meV_per_atom": 0, "magnetic_order": "none"}, "notes_on_the_results": {"notes": ["No value is given. It is a semimetal or a poor metal, with a plasma energy of 0.5 eV in r²SCAN, whose few carriers depend too much on the functional and the mesh. There were 2 runs, in which the phonons' mesh, the k-points and the Fermi surface's mesh stood for supercells of the following widths. At 12, 37 and 99 Å, the run couldn't be completed. At 14, 43 and 115 Å, the plasma energy was too low, and λ was 0.031.", "Its Fermi surface has features that are too fine for the mesh. The run's numbers follow all the same. They may be far off.", "By the Boltzmann equation, phonons give a perfect crystal 101 μΩ cm at 300 K.", "Carriers, in r²SCAN: a plasma energy of 0.47 eV, 0.02 states per eV per atom at the Fermi level, and a root mean square speed of 0.23 × 10⁶ m/s.", "Scattering: λ = 0.03, and λ_tr = 0.03 with each collision counted by how much it turns the current. Half of λ_tr comes from phonons under 68.6 meV. The lifetime, by Drude's formula, is 222 fs.", "In μΩ cm, the resistivity is 1207 λ_tr over the square of the plasma energy in eV, times 0.64 for how fully 300 K excites the phonons, and times 0.89 for the rest: the current favours the states that scatter least, and the bands change within kT of the Fermi level. With only the temperature and the phonons' excitation changed, as in Ziman's formula, it rises by 0.543% per K at 300 K, and falls to 7.1 μΩ cm at 77 K, where that formula errs high. Half of the resistivity at 77 K comes from phonons under 15.9 meV.", "The mean free path, weighted by the current, is 59.2 nm. A square wire 8 nm wide along an edge of the cubic cell would have 579 μΩ cm, if its walls scatter every electron diffusely. That isn't converged, so it isn't among the values.", "By Drude's formula, the resistivity is scaled from the plasma energy on the Fermi surface's mesh to the converged one. The mean free path isn't scaled, and its change with the mesh isn't given. With an eighth of the points on the mesh for the Fermi surface, the resistivity comes out 58% higher, and the wire's differs by 29%. The density of states on the mesh for the Fermi surface is 22% below the converged one, so λ is probably about as much too low. The figure that is given for the states at the Fermi level is the converged one, and not the mesh's. These numbers are from the run at 14, 43 and 115 Å. The usual correction of the interpolated phonons, from the Fermi surface's mesh, couldn't be had, so they are interpolated plainly, which can put λ a fifth or more off.", "The remaining notes are on the crystal's structure and ground state.", "The ground state's bands, in r²SCAN, touch or overlap only slightly, and that functional can close a real gap."], "on_the_method": {"known_error": "In our tests it gave 0.35 to 1.6 times the measured resistivities of 37 compounds, and typically 0.85 times. Those runs had passed the checks that this one failed."}}, "run_times": {"this_property": ["r²SCAN single point, 2 runs (7 atoms): 5 s (128 k-points) and 5 s (1,372 k-points) on 4 vCPUs (AMD EPYC).", "r²SCAN relaxation (7 atoms, 9×9×9 k-mesh, 2 steps): 5 s on 4 vCPUs (AMD EPYC).", "r²SCAN DFPT electron–phonon coupling with its ground state, Boltzmann resistivity and Eliashberg equations, stopped by an error (7 atoms, 9×9×9 k-mesh, 3×3×3 q-mesh): 4.0 min on 16 vCPUs (AMD EPYC).", "r²SCAN DFPT electron–phonon coupling with its ground state, Boltzmann resistivity and Eliashberg equations (7 atoms, 864 k-points, 32-point q-mesh, 16,384-point fine k- and q-mesh): 5.7 min on 16 vCPUs (AMD EPYC).", "Together these used 2.6 vCPU-hours."]}}